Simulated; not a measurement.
{"material": "amorphous Ti₆₄Hf₁₄Nb₁₃Si₉ oxide", "family": "optical oxide films and glasses", "design": {"base": "Ti", "second": "Nb", "second_percent": 13, "third": "Si", "third_percent": 9, "fourth": "Hf", "fourth_percent": 14}, "nominal_atomic_percent": {"Hf": 4.57, "Nb": 4.24, "O": 67.37, "Si": 2.94, "Ti": 20.88}, "method": "One cell of this glass, which learned potentials quenched from the melt and DFT then relaxed. One cell's values scatter about the glass's. Springs kept the hot anions from pairing. So fast a quench leaves more disorder than a real glass has, and the composition may really crystallise or unmix. VASP then calculated the cells in r²SCAN+rVV10 at one k-point, without spin. A cell counts as relaxed if no force is over 0.15 eV/Å. A learned potential proposes how the ions follow a strain or a field, and directions in which it slides are pinned. That can leave one cell's modulus a fifth too high. The moduli are Voigt's averages, an upper bound. Neighbours are counted within 1.32 times the cation's usual distance to its three nearest anions, and their means are over the cations. The mean bond length averages each kind of bond's median. The formation energy is from the elements' crystals and molecules, whose runs had their own cutoff and k-meshes, with no correction. The electrons' responses are plain r²SCAN's. The spectrum is of independent electrons on a finer mesh, with the empty bands raised by HSE06's shift. Tauc's line is fitted where α is 30,000 to 200,000 per cm, and no gap is given where it ends well below the cells' lowest transitions. The index is at 633 nm, from ε∞ in a finite field, with that spectrum's dispersion.", "check_against_measurements": {"summary": "Against measurements on dense films and bulk glasses of oxides and oxynitrides, this method's mean error, and its root-mean-square error in a change, were: density 1% low and 5% (45 cases); Young's modulus 18% low and 21% (29 cases); index 1% high and 3% (34 cases); dielectric constant κ 3% low and 37% (76 cases); Tauc gap 13% low and 23% (31 cases, and 1 with no value). Over amorphous materials of all sorts, they were 1% high and 2% for 50 bond lengths, and 1% high and 13% for 53 coordination numbers. No formation energy or thermal conductivity was compared.", "properties": {"density": {"bar": "met", "least_change_taken_as_resolved": "12%"}, "Young's modulus": {"bar": "missed, with an error in a change of 21% (23% among films), against a bar of 11% and 64% for predicting no change", "least_change_taken_as_resolved": "26%"}, "refractive index": {"bar": "missed, with an error in a change of 4.1% among films, against a bar of 3.5% and 19% for predicting no change", "least_change_taken_as_resolved": "7%"}, "dielectric constant κ": {"bar": "missed, with an error in a change of 37% (45% among films), against a bar of 15% and 90% for predicting no change", "least_change_taken_as_resolved": "57%"}, "Tauc gap": {"bar": "missed, with an error in a change of 23%, against a bar of 9% and 39% for predicting no change", "least_change_taken_as_resolved": "26%"}, "mean bond length": {"bar": "missed, with an error in a change of 2.7% among films, against a bar of 2% and 22% for predicting no change", "least_change_taken_as_resolved": "4%"}, "mean coordination number": {"bar": "missed, with an error in a change of 13% (15% among films), against a bar of 10% and 69% for predicting no change", "least_change_taken_as_resolved": "17%"}}}, "atoms_in_the_cell": {"Hf": 5, "Nb": 4, "O": 68, "Si": 3, "Ti": 21}, "density_g_per_cm3": 4.712, "youngs_modulus_gpa": 110.606, "mean_coordination": 5.545, "mean_bond_length_angstrom": 1.953, "formation_energy_ev_per_atom": -3.246, "static_dielectric_constant": 20.888, "refractive_index": 2.232, "tauc_gap_ev": 4.136, "bulk_modulus_gpa": 95.73, "shear_modulus_gpa": 42.299, "electronic_dielectric_constant": 4.729, "hse06_gap_between_levels_at_gamma_ev": 4.078, "failures": [], "structure_from_the_learned_potential": {"cubic_cell_side_angstrom": 10.658, "positions_angstrom": {"Hf": [[7.391, 9.907, 5.746], [1.788, 7.415, 7.227], [9.657, 3.38, 9.556], [0.556, 6.044, 4.092], [8.426, 9.285, 0.618]], "Nb": [[7.314, 4.439, 7.603], [8.778, 6.916, 6.372], [5.435, 6.968, 4.708], [7.049, 0.787, 9.152]], "O": [[10.147, 5.328, 9.566], [2.37, 7.548, 0.084], [2.388, 0.402, 8.923], [1.853, 4.943, 0.559], [5.815, 3.162, 3.376], [2.791, 10.033, 5.74], [6.215, 3.371, 6.25], [8.834, 3.432, 7.678], [5.425, 8.585, 1.67], [6.617, 9.86, 10.262], [8.834, 5.282, 1.127], [10.54, 6.609, 6.917], [7.253, 0.198, 1.759], [0.068, 0.236, 7.661], [4.973, 0.67, 8.631], [1.805, 7.525, 5.192], [8.77, 8.851, 7.061], [7.601, 3.054, 1.594], [3.304, 3.503, 2.286], [5.511, 9.598, 6.438], [5.296, 4.787, 8.202], [7.925, 5.29, 5.938], [1.549, 4.849, 5.292], [3.325, 2.252, 4.446], [4.294, 8.246, 4.119], [5.046, 7.118, 9.828], [7.024, 7.724, 5.603], [6.72, 1.053, 4.653], [4.557, 1.395, 6.41], [1.019, 1.473, 2.931], [9.242, 5.33, 3.512], [9.289, 7.971, 2.083], [9.689, 7.508, 4.653], [9.744, 10.373, 2.056], [6.532, 6.393, 3.114], [2.828, 10.287, 2.775], [3.668, 3.954, 6.587], [0.307, 2.539, 5.353], [1.085, 9.864, 0.299], [8.844, 2.347, 3.454], [7.703, 9.263, 3.839], [4.51, 5.336, 4.213], [3.597, 2.881, 9.206], [3.85, 10.104, 0.084], [5.721, 4.739, 0.903], [0.804, 9.286, 3.516], [3.893, 6.189, 1.712], [7.437, 7.253, 0.644], [5.488, 1.749, 0.199], [2.066, 2.017, 7.026], [0.589, 2.374, 9.12], [0.863, 8.574, 8.597], [10.361, 3.062, 0.868], [2.496, 1.675, 0.929], [8.966, 10.483, 9.696], [0.603, 4.162, 2.87], [9.315, 8.063, 9.837], [1.469, 6.721, 2.494], [3.275, 8.748, 8.073], [9.47, 10.623, 4.966], [2.705, 5.904, 8.019], [8.133, 2.072, 10.088], [7.626, 4.58, 9.675], [7.559, 0.493, 7.444], [4.612, 6.584, 6.407], [6.388, 2.707, 8.658], [5.0, 0.904, 2.578], [7.955, 6.362, 8.132]], "Si": [[2.36, 6.374, 1.188], [1.21, 1.263, 8.153], [4.06, 5.379, 7.337]], "Ti": [[9.876, 9.459, 8.446], [4.087, 10.224, 7.197], [5.423, 2.317, 5.061], [6.574, 3.335, 0.048], [8.217, 6.514, 2.377], [10.263, 1.45, 4.223], [2.096, 3.155, 5.607], [1.5, 3.428, 1.437], [4.722, 2.704, 7.784], [7.034, 1.668, 2.779], [4.737, 4.57, 2.599], [3.285, 1.457, 2.773], [2.558, 9.051, 4.318], [0.978, 10.432, 1.998], [5.493, 6.857, 0.702], [8.711, 6.29, 9.937], [9.371, 3.854, 2.287], [9.469, 9.155, 3.632], [3.683, 1.339, 10.123], [2.402, 9.128, 9.864], [5.424, 10.204, 1.15]]}}, "structure_relaxed_by_dft": {"cubic_cell_side_angstrom": 10.664, "positions_angstrom": {"Hf": [[7.397, 9.919, 5.745], [1.785, 7.406, 7.232], [9.672, 3.375, 9.577], [0.557, 6.044, 4.101], [8.414, 9.294, 0.626]], "Nb": [[7.326, 4.429, 7.603], [8.768, 6.917, 6.385], [5.435, 6.985, 4.725], [7.058, 0.782, 9.165]], "O": [[10.16, 5.331, 9.566], [2.382, 7.577, 0.102], [2.401, 0.403, 8.913], [1.855, 4.978, 0.574], [5.825, 3.152, 3.368], [2.797, 10.051, 5.726], [6.219, 3.37, 6.249], [8.851, 3.438, 7.687], [5.43, 8.572, 1.676], [6.615, 9.861, 10.278], [8.863, 5.285, 1.128], [10.537, 6.626, 6.926], [7.256, 0.202, 1.754], [0.068, 0.223, 7.667], [4.978, 0.672, 8.629], [1.786, 7.538, 5.201], [8.775, 8.856, 7.071], [7.621, 3.065, 1.594], [3.298, 3.526, 2.31], [5.502, 9.62, 6.424], [5.309, 4.781, 8.206], [7.902, 5.297, 5.928], [1.533, 4.864, 5.325], [3.329, 2.251, 4.443], [4.284, 8.25, 4.124], [5.045, 7.119, 9.825], [7.024, 7.739, 5.623], [6.729, 1.051, 4.649], [4.565, 1.409, 6.408], [1.022, 1.474, 2.901], [9.246, 5.317, 3.513], [9.288, 7.961, 2.088], [9.679, 7.492, 4.647], [9.737, 10.349, 2.043], [6.531, 6.398, 3.134], [2.81, 10.276, 2.754], [3.669, 3.961, 6.594], [0.324, 2.525, 5.328], [1.094, 9.909, 0.285], [8.873, 2.317, 3.434], [7.696, 9.265, 3.838], [4.524, 5.336, 4.232], [3.594, 2.877, 9.195], [3.857, 10.111, 0.074], [5.736, 4.736, 0.919], [0.771, 9.349, 3.567], [3.903, 6.191, 1.72], [7.442, 7.24, 0.657], [5.517, 1.744, 0.176], [2.063, 2.005, 7.01], [0.588, 2.367, 9.117], [0.869, 8.572, 8.609], [10.385, 3.075, 0.87], [2.538, 1.707, 0.92], [8.949, 10.482, 9.703], [0.618, 4.188, 2.876], [9.318, 8.071, 9.862], [1.477, 6.77, 2.514], [3.275, 8.76, 8.072], [9.443, 10.623, 4.977], [2.705, 5.905, 8.049], [8.148, 2.074, 10.101], [7.646, 4.576, 9.691], [7.544, 0.495, 7.451], [4.598, 6.593, 6.418], [6.407, 2.715, 8.66], [4.986, 0.898, 2.562], [7.965, 6.354, 8.142]], "Si": [[2.368, 6.404, 1.207], [1.212, 1.259, 8.146], [4.061, 5.383, 7.36]], "Ti": [[9.878, 9.453, 8.458], [4.08, 10.237, 7.196], [5.434, 2.313, 5.056], [6.588, 3.344, 0.037], [8.216, 6.511, 2.387], [10.282, 1.417, 4.222], [2.107, 3.168, 5.607], [1.515, 3.455, 1.44], [4.736, 2.705, 7.784], [7.064, 1.676, 2.776], [4.748, 4.579, 2.618], [3.277, 1.452, 2.769], [2.547, 9.059, 4.314], [0.963, 10.439, 1.994], [5.5, 6.848, 0.695], [8.728, 6.288, 9.949], [9.383, 3.856, 2.291], [9.466, 9.14, 3.64], [3.7, 1.339, 10.12], [2.396, 9.141, 9.859], [5.415, 10.194, 1.155]]}}, "run_times": ["melt and quench on the learned potential PET-MAD-S 1.6 (with VASP's single points, to correct its pressure), 6 runs (98 to 101 atoms): 6,275 to 7,151 s each on 4 vCPUs (AMD EPYC).", "r²SCAN+rVV10 relaxation in VASP, 6 runs (98 to 101 atoms): 391 to 2,294 s each on 16 vCPUs (AMD EPYC, Intel Xeon).", "r²SCAN response to a field in VASP, 4 runs (98 to 101 atoms): 1,333 to 2,339 s each on 16 vCPUs (AMD EPYC, Intel Xeon).", "r²SCAN+rVV10 force constants in VASP, 4 runs (98 to 101 atoms): 576 to 2,647 s each on 16 vCPUs (AMD EPYC, Intel Xeon).", "r²SCAN+rVV10 elastic constants in VASP, 6 runs (98 to 101 atoms): 1,126 to 2,104 s each on 16 vCPUs (AMD EPYC, Intel Xeon).", "HSE06 levels in VASP, 4 runs (98 to 101 atoms): 230 to 402 s each on 16 vCPUs (AMD EPYC, Intel Xeon).", "r²SCAN optical spectrum in VASP, 4 runs (98 to 101 atoms): 640 to 1,251 s each on 16 vCPUs (AMD EPYC, Intel Xeon)."]}